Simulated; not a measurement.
{"formula": "CaY2F8", "space_group": "Fmm2", "property": "Seebeck coefficient against doping and temperature", "of": {"carriers": "holes"}, "method": {"name": "Boltzmann equation at a constant relaxation time, on HSE06's bands with spin–orbit coupling, as our own script fitted them to its levels and r²SCAN's", "program": "The DFT code and BoltzTraP2 26.3.1", "known_error": "In our only tests with gaps over 1 eV in r²SCAN, on three oxides and TiCoSb, whose gaps reach 2.2 eV, it fell short of all 14 measured coefficients, typically by a third."}, "notes": ["BoltzTraP2 interpolated the bands from 102 k-points that symmetry leaves distinct, and misses further points near the edges by about 1 meV.", "Each mass is that of one parabolic band with as many holes and the same conductivity or Seebeck coefficient.", "The values without an axis are for grains of all orientations side by side.", "While one sign of carrier conducts, the coefficient depends on how the relaxation time changes with energy, and not on its length. The second set of values has scattering in proportion to the density of states, which in doped crystals missed measurements by more, nearly always falling short, and sometimes had the wrong sign.", "Doping only moves the Fermi level in the static crystal's bands, which is crude at 10²¹ per cm³. Phonon drag and polarons are left out, and whether the crystal can be so doped or so heated isn't calculated.", "The remaining notes are on the crystal's structure and ground state.", "The gap of a halide in r²SCAN is typically 25 to 35% too narrow, by our tests."], "caution": "Some of these results are doubtful; see the notes after them.", "values": {"net_doping_per_cm3": [1e+18, 1e+19, 1e+20, 1e+21], "seebeck_coefficient_microvolt_per_K": {"300 K": [805, 607, 408, 208], "600 K": [858, 660, 461, 263], "900 K": [913, 715, 517, 321]}, "seebeck_coefficient_with_scattering_by_density_of_states_microvolt_per_K": {"300 K": [780, 582, 385, 192], "600 K": [864, 666, 468, 272], "900 K": [925, 727, 529, 333]}, "seebeck_coefficient_by_axis_microvolt_per_K": {"a": {"300 K": [845, 647, 450, 259], "600 K": [938, 741, 543, 346], "900 K": [985, 787, 588, 391]}, "b": {"300 K": [816, 618, 419, 219], "600 K": [866, 668, 469, 271], "900 K": [917, 719, 521, 324]}, "c": {"300 K": [787, 588, 390, 188], "600 K": [830, 632, 433, 233], "900 K": [884, 686, 488, 291]}}, "conductivity_over_relaxation_time_1e18_per_ohm_m_s": {"300 K": [0.0013, 0.013, 0.13, 1.2], "600 K": [0.00078, 0.0078, 0.078, 0.74], "900 K": [0.00061, 0.0061, 0.061, 0.59]}, "conductivity_over_relaxation_time_by_axis_1e18_per_ohm_m_s": {"a": {"300 K": [0.00015, 0.0015, 0.014, 0.14], "600 K": [0.00015, 0.0015, 0.015, 0.15], "900 K": [0.00016, 0.0016, 0.016, 0.17]}, "b": {"300 K": [0.0022, 0.022, 0.22, 2.1], "600 K": [0.0014, 0.014, 0.14, 1.3], "900 K": [0.0011, 0.011, 0.11, 1.1]}, "c": {"300 K": [0.0017, 0.017, 0.16, 1.5], "600 K": [0.00081, 0.0081, 0.08, 0.74], "900 K": [0.00055, 0.0055, 0.055, 0.52]}}, "fermi_level_below_the_valence_band_top_eV": {"300 K": [-0.2, -0.14, -0.08, -0.01], "600 K": [-0.44, -0.32, -0.2, -0.08], "900 K": [-0.7, -0.52, -0.34, -0.16]}, "conductivity_mass_in_electron_masses": {"300 K": [21, 21, 21, 23], "600 K": [36, 36, 36, 38], "900 K": [46, 46, 46, 48]}, "seebeck_mass_in_electron_masses": {"300 K": [11, 11, 11, 10], "600 K": [8.4, 8.4, 8.4, 8.1], "900 K": [8.6, 8.6, 8.6, 8.6]}, "highest_power_factor_over_relaxation_time_1e10_W_per_m_K2_s": {"300 K": 5.3, "600 K": 5.1, "900 K": 6.1}, "doping_at_that_power_factor_per_cm3": {"300 K": 1e+21, "600 K": 1e+21, "900 K": 1e+21}, "seebeck_coefficient_at_that_power_factor_microvolt_per_K": {"300 K": 208, "600 K": 263, "900 K": 321}, "gap_of_these_bands_eV": 9.5}, "structure": {"cell": {"a": 7.135, "b": 10.721, "c": 8.369}, "sites": [["Ca", "4a", 0, 0, 0], ["Y", "8c", 0, 0.1791, 0.4068], ["F", "4a", 0, 0, 0.2593], ["F", "4a", 0, 0, 0.5527], ["F", "8c", 0, 0.2281, 0.1462], ["F", "16e", 0.1922, 0.1404, 0.8957]], "relaxed_in": "r²SCAN", "starting_structure": "a calculated one from the Alexandria database"}, "ground_state": {"method": "r²SCAN", "program": "dft", "energy_above_hull_meV_per_atom": 52, "magnetic_order": "none"}, "notes_on_the_results": {"notes": ["The holes are so heavy that they may hop rather than move in bands, which the calculation assumes.", "The bands are r²SCAN's, corrected by a fit to HSE06's own levels at 49 k-points. Near the edges the fit misses a point that is left out of it by about 2 meV, on average.", "The bands have a gap of 9.50 eV, against a gap of 8.11 eV in r²SCAN with spin–orbit coupling.", "Within 0.3 eV of their top, the valence bands have maxima at the zone-boundary point k = (1, 0, 0) (one valley), at the zone-boundary point k = (0, 1, 0) (one valley, 0.13 eV lower), at the zone-boundary point k = (0, 1, 0) (one valley, 0.21 eV lower), at the zone-boundary point k = (0, 0, 1) (one valley, 0.22 eV lower) and further off at other points. Here k is in the reciprocal axes of the conventional cell. Valleys with a barrier of under 15 meV between them count as one.", "The highest power factor is sought among the dopings of 10¹⁷ to 10²¹ per cm³ that give the coefficient the carriers' own sign, and leave the Fermi level within 0.5 eV of the gap. At 300, 600 and 900 K it is still rising at one of those limits."]}, "run_times": {"this_property": ["r²SCAN+SOC single point with band energies, 5 runs (11 atoms, 75 k-points): from 9 s (bands at 8 k-points) to 33 s (bands at 65 k-points) on 16 vCPUs, summing to 77 s.", "Gaussian-process model of a hybrid's correction to the bands, 3 runs: 1 to 2 s each on 4 vCPUs (AMD EPYC), summing to 4 s.", "HSE06+SOC single point with band energies, 2 runs (11 atoms, 3×3×3 k-mesh, light settings): 56 s (bands at 23 k-points) and 2.6 min (bands at 18 k-points) on 16 vCPUs.", "BoltzTraP2, band interpolation and Boltzmann transport (11 atoms, 30 bands, 102 irreducible k-points): 9 s on 4 vCPUs (AMD EPYC).", "BoltzTraP2, band interpolation and search for valleys (11 atoms, 30 bands, 102 irreducible k-points): 2 s on 4 vCPUs (AMD EPYC).", "Together these used 79 vCPU-minutes."]}}